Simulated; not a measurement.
{"formula": "Ti6Ru7Al16", "space_group": "Fm-3m", "property": "surface energy and work function", "of": {"face": "(1 1 0)", "terminations": ["2 Al, with 2 Ti at 0.23 Å, 2 Al at 0.49 Å and 4 Ru at 0.58 Å beneath it as cut", "Ti2Ru3Al8, with 2 Al at 1.56 Å beneath it as cut"]}, "method": {"name": "r²SCAN on a slab", "program": "dft", "known_error": "In our r²SCAN tests on four faces of Fe and Ni, work functions were 0.25 to 1.0 eV too low, and Fe's mean surface energy matched measurement; other magnets' are untested."}, "notes": ["The slab was started in the crystal's magnetic order, and no other was tried at the face.", "The surface stress is rough: in our test on one face of a metal, it went from 0.8 to 1.9 N/m with the mesh and the thickness.", "The moments are sizes, for each element's outermost atoms, however deep those lie. Each is within a sphere whose radius is about 0.4 of its atom's shortest bond, so a change in that bond at the face changes the value by that alone.", "The cut breaks 17.5 Al–Al (2.76 to 3.12 Å), 13.6 Ru–Al (2.47 to 2.65 Å), 11.7 Ti–Al (2.78 to 2.91 Å), 7.8 Ti–Ru (3.06 Å) and 5.8 Ti–Ti (3.57 to 3.59 Å) bonds per nm², for the two new faces together.", "The slab's two sides differ, so its energy and stress are their means, and any pair of numbers is in the order of the terminations.", "The slab is bare and stoichiometric. A learned potential (PET-OMat) chose its cut and starting positions, from which r²SCAN relaxed it, with its middle held. A reconstruction may have been missed, and no other thickness was tried.", "The remaining notes are on the crystal's structure and ground state.", "r²SCAN can give a metal moments that are too large, or that the real one lacks, and can choose the wrong order."], "caution": "Some of these results are doubtful; see the notes after them.", "structure": {"cell": {"a": 12.073}, "sites": [["Ti", "24e", 0.2905, 0, 0], ["Ru", "4a", 0, 0, 0], ["Ru", "24d", 0, 0.25, 0.25], ["Al", "32f", 0.12, 0.12, 0.12], ["Al", "32f", 0.3414, 0.3414, 0.3414]], "relaxed_in": "r²SCAN", "starting_structure": "a calculated one from the Materials Project", "slab": {"atoms": 116, "thickness_A": 17.1, "surface_cell": {"a": 8.55, "b": 12.04, "gamma": 90.0}}}, "values": {"mean_surface_energy_J_per_m2": 1.91, "work_function_eV": [4.33, 4.48], "mean_tensile_surface_stress_averaged_over_directions_N_per_m": 1.8, "outer_atoms_move_out_from_slab_middle_A": [{"Al": 0.17}, {"Ti": -0.28, "Ru": {"least": -0.14, "greatest": 0.01}, "Al": {"least": -0.07, "greatest": 0.13}}], "moment_within_spheres_of_topmost_atoms_μB": [{"Ti": 0.71}, {"Ti": 0.29}], "their_moment_within_spheres_in_the_crystal_μB": [{"Ti": 0.54}, {"Ti": 0.6}]}, "ground_state": {"method": "r²SCAN", "program": "dft", "energy_above_hull_meV_per_atom": 97, "magnetic_order": "antiferromagnetic", "kind_of_order_is_decided_in_this_method": false}, "notes_on_the_results": {"notes": ["Those differ slightly, which adds to the error of any difference between the runs, and can by itself fail a check.", "The remaining notes are on the crystal's structure and ground state.", "The magnetic order is undecided, since the lowest states are too close to rank with confidence.", "In its magnetic order, a distortion strains the crystal by up to 0.2% and shifts atoms by up to 0.01 Å, which is averaged out in the structure that is given."]}, "run_times": {"this_property": ["The learned potential PET-OMat, first guess at the structure, which DFT may not use (58 atoms): 12 s on 4 vCPUs (AMD EPYC).", "The learned potential PET-OMat, screening and relaxations of candidate slabs, 5 runs: from 9 s (at most 96 atoms) to 7.4 min (at most 175 atoms, 6 faces) on 16 vCPUs (AMD EPYC), summing to 14 min.", "r²SCAN relaxation in a fixed cell, 4 runs (spin-polarised, cell with vacuum): from 4.1 min (58 atoms, 25 k-points, 6 steps) to 29 min (116 atoms, 15 k-points, 17 steps) on 16 vCPUs (AMD EPYC), summing to 60 min.", "r²SCAN single point, 8 runs (spin-polarised): from 1.8 min (58 atoms, 294 k-points) to 14 min (116 atoms, 35 k-points, cell with vacuum) on 16 vCPUs (AMD EPYC), summing to 44 min.", "r²SCAN relaxation in a fixed cell (58 atoms, 25 k-points, spin-polarised, cell with vacuum, 4 steps): 36 min on 16 vCPUs (Intel Xeon).", "Together these used 41 vCPU-hours.", "These runs were for 5 cuts of its faces together."]}}